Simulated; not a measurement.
{"formula": "Na2Pr4O2Cl9", "space_group": "P2_1/m", "property": "surface energy and band edges", "of": {"face": "(0 0 1)", "termination": "Cl, with 2 Na at 0.23 Å beneath it as cut"}, "method": {"name": "r²SCAN on a slab", "program": "our DFT code", "known_error": "Magnets with a gap are untested, and on ten faces of other crystals ionisation energies were on average 0.8 eV too low in r²SCAN and 0.4 eV off in HSE06, and up to 1.7 and 1.1 too low."}, "notes": ["The slab was started in the crystal's magnetic order, and no other was tried at the face.", "The cut breaks 8.4 Na–Cl (2.85 to 2.94 Å) and 2.1 Pr–Cl (2.90 Å) bonds per nm², for the two new faces together.", "The slab's atoms weren't shaken in DFT, so any distortion that orders the orbitals at the face may have been missed. In our tests with a U on six faces whose ions have a choice of orbitals, shaking lowered two surface energies, by 12 and 23%.", "The band edges leave out the 4f levels of Pr, which may really lie in the gap and set the ionisation energy or the affinity.", "The slab is bare and stoichiometric. A learned potential (PET-OMat) chose its cut and starting positions, from which r²SCAN relaxed it, with its middle held. A reconstruction may have been missed.", "The remaining notes are on the crystal's structure and ground state.", "Pr is calculated as trivalent, with its 4f electrons held in the core, so their moment and levels are left out. Its PAW file is pslibrary's, regenerated with an added f projector that was set by agreement with VASP.", "Pr's filled 4f level can really lie above the anions' bands, and narrow the gap greatly.", "r²SCAN can choose the wrong magnetic order, or give one to a crystal that really has none."], "caution": "The crystal's structure or ground state is in some doubt; see the notes after the results.", "values": {"surface_energy_J_per_m2": 0.21, "ionisation_energy_eV": 2.48, "electron_affinity_eV": 1.57, "gap_at_face_eV": 0.91, "tensile_surface_stress_averaged_over_directions_N_per_m": 0.0, "outer_atoms_move_out_from_slab_middle_A": {"Cl": -0.01}}, "structure": {"cell": {"a": 8.238, "b": 11.588, "c": 9.291, "beta": 106.98}, "sites": [["Na", "4f", 0.2265, 0.0169, 0.4319], ["Pr", "2e", 0.3668, 0.25, 0.7801], ["Pr", "2e", 0.3883, 0.25, 0.1646], ["Pr", "4f", 0.278, 0.5473, 0.9543], ["O", "4f", 0.4467, 0.1191, 0.9856], ["Cl", "2e", 0.3188, 0.25, 0.4581], ["Cl", "2e", 0.7376, 0.25, 0.8574], ["Cl", "2e", 0.7615, 0.25, 0.2472], ["Cl", "4f", 0.0966, 0.0799, 0.684], ["Cl", "4f", 0.1027, 0.0961, 0.121], ["Cl", "4f", 0.5008, 0.5035, 0.7009]], "relaxed_in": "r²SCAN", "starting_structure": "a measured one from the Crystallography Open Database", "slab": {"atoms": 102, "thickness_A": 26.7, "surface_cell": {"a": 8.24, "b": 11.59, "gamma": 90.0}}}, "ground_state": {"method": "r²SCAN", "program": "our DFT code", "energy_above_hull_meV_per_atom": 34, "magnetic_order_without_4f_moments": "ferromagnetic", "kind_of_order_is_decided_in_this_method": false}, "notes_on_the_results": {"notes": ["A calculation of the band edges in HSE06 failed.", "The remaining notes are on the crystal's structure and ground state.", "The magnetic order is undecided, since a rougher run with opposed spins, which are slight within the atomic spheres, ended near or below parallel spins and wasn't followed up.", "Where a spin is spread over several atoms, as here, the gap in r²SCAN was typically about half of HSE06's in our tests."]}, "run_times": {"this_property": ["The learned potential PET-OMat, first guess at the structure, which DFT may not use (34 atoms): 8 s on 4 vCPUs (Intel Xeon).", "The learned potential PET-OMat, screening and relaxations of candidate slabs, 4 runs: from 59 s (at most 96 atoms, 1 face) to 4.5 min (at most 96 atoms, 8 faces) on 16 vCPUs, summing to 11 min.", "Our DFT code, r²SCAN relaxation in a fixed cell, 8 runs (6 k-points, spin-polarised, cell with vacuum): from 89 s (68 atoms, 6 steps) to 4.8 min (102 atoms, 7 steps) on 16 vCPUs (AMD EPYC), summing to 24 min.", "Our DFT code, r²SCAN single point, 15 runs (spin-polarised): from 26 s (34 atoms, 45 k-points) to 2.6 min (102 atoms, 12 k-points, cell with vacuum) on 16 vCPUs (AMD EPYC), summing to 19 min.", "Our DFT code, r²SCAN single point with band energies, 6 runs (spin-polarised): from 14 s (34 atoms, 8 k-points, bands at 1 k-point) to 5.1 min (102 atoms, 12 k-points, bands at 14 k-points, cell with vacuum) on 16 vCPUs (AMD EPYC), summing to 18 min.", "Our DFT code, HSE06 single point with band energies (34 atoms, 8 k-points, bands at 2 k-points, spin-polarised): 7.5 min on 32 vCPUs (AMD EPYC).", "Our DFT code, HSE06 single point, unfinished, 4 runs (68 atoms, 4 k-points, spin-polarised, cell with vacuum): 5.0 h each on 32 vCPUs, summing to 20 h.", "Together these used 663 vCPU-hours.", "These runs were for 4 cuts of its faces together."]}}